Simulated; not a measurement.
{"formula": "Ba3Al2Te6", "space_group": "C2/c", "property": "spin–orbit splittings at the band edges", "method": {"name": "r²SCAN with spin–orbit coupling", "program": "dft", "known_error": "In our tests on 11 semiconductors with no atom heavier than tellurium, r²SCAN's split-off energies were typically 5% under the measured ones (in Carrier and Wei, arXiv:cond-mat/0403409), while its gaps are usually too narrow, and its spin splittings have had only one test against measurement (Sakano et al., arXiv:1205.3005)."}, "notes": ["The bands, and so the gap, were made self-consistent with spin–orbit coupling, with no atom moved.", "The crystal has an inversion, which with time reversal keeps every level twofold, so no band's spins are split.", "The remaining notes are on the crystal's structure and ground state.", "The gap in r²SCAN+rVV10 is typically 20 to 30% too narrow, by our tests.", "With spin–orbit coupling a gap in r²SCAN+rVV10 is usually too narrow, so it needn't be nearer the real one than the gap without."], "caution": "The crystal's structure or ground state is in some doubt; see the notes after the results.", "structure": {"cell": {"a": 10.109, "b": 15.879, "c": 10.106, "beta": 91.18}, "sites": [["Ba", "4e", 0, 0.0353, 0.25], ["Ba", "8f", 0.0896, 0.3598, 0.0144], ["Al", "8f", 0.1842, 0.1614, 0.5623], ["Te", "8f", 0.0683, 0.1392, 0.9581], ["Te", "8f", 0.1774, 0.4575, 0.3288], ["Te", "8f", 0.2189, 0.3091, 0.6768]], "relaxed_in": "r²SCAN+rVV10", "starting_structure": "a guess, made by putting other elements into a known structure and scaling its cell"}, "values": {"r²SCAN_gap_without_the_coupling_eV": 2.16, "r²SCAN_gap_with_the_coupling_eV": 2.0, "valence_top_at": "Γ", "conduction_bottom_at": "Γ", "valence_spin_splitting_meV": 0, "valence_spin_splitting_coefficient_α_eV_Å": 0, "conduction_spin_splitting_meV": 0, "conduction_spin_splitting_coefficient_α_eV_Å": 0}, "ground_state": {"method": "r²SCAN+rVV10", "program": "dft", "energy_above_hull_meV_per_atom": 28, "magnetic_order": "none"}, "notes_on_the_results": {"notes": ["Without the coupling, neither edge is a threefold level that lies clear of the other bands, so no split-off energy is given.", "The remaining notes are on the crystal's structure and ground state.", "The ground state's band edges weren't searched for again with spin–orbit coupling, so its gap with that may be too wide."]}, "run_times": {"this_property": ["r²SCAN single point (22 atoms, 18 k-points): 20 s on 4 vCPUs (AMD EPYC).", "r²SCAN single point (22 atoms, 48 k-points): 14 s on 16 vCPUs (Intel Xeon).", "r²SCAN single point with band energies, 2 runs (22 atoms, 18 k-points): 11 s (bands at 5 k-points) and 18 s (bands at 24 k-points) on 16 vCPUs (AMD EPYC).", "r²SCAN+SOC single point with band energies (22 atoms, 18 k-points, with a search for the band edges over many further k-points): 46 s on 16 vCPUs (AMD EPYC).", "Together these used 25 vCPU-minutes."]}}